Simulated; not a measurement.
{"formula": "Zr4Mn2In5", "space_group": "P2/m", "property": "orbital make-up of the electronic states", "method": {"name": "r²SCAN, with Löwdin's projections of the states", "program": "our DFT code", "known_error": "In our tests on 61 crystals, our DFT code and VASP agreed within 0.05 eV on a centre and 1 point on a share nine times in ten, but another choice of orbitals often changes a share by 10 to 60% of itself, and typically moves a centre by 0.1 eV, or by 0.3 for an early metal's d and 0.7 for a metal's p."}, "notes": ["Our DFT code projects the states on free atoms' orbitals, made orthogonal by Löwdin's method, and our own script averages over energy, so counts and shares are approximate.", "A shell's centre is the mean energy of the middle 80% of its filled states, over all its element's atoms, and its marks are the means around their 10% and 90% points. Its count includes its share of the bonds, so a formally empty shell has one too.", "Energies are from the Fermi level, and states are counted down to −12 eV, or −17 for Zr 4d, In 5s and In 5p. A shell may have gaps between its marks, so its centre is a mean and needn't be a level. Weight in a distant band can pull a mark far out, and the centre too.", "Densities of states are of both spins, and are converged to about 5%, except beside narrow peaks and in dips. Those at the Fermi level are averaged over about 0.1 eV, so beside a steep edge they take in its tail.", "The rest of the states lies in shells that aren't named, such as most elements' outer s, or in no orbital, as between the atoms. Most metals' empty p shells aren't projected on, so their neighbours' counts and shares take in part of that weight.", "These states are calculated without spin–orbit coupling, which would split In 5p.", "The remaining notes are on the crystal's structure and ground state.", "r²SCAN can give a metal moments that are too large, or that the real one lacks, and can choose the wrong order."], "structure": {"cell": {"a": 7.559, "b": 3.334, "c": 9.276, "beta": 94.87}, "sites": [["Zr", "2m", 0.2785, 0, 0.5618], ["Zr", "2m", 0.318, 0, 0.142], ["Mn", "2n", 0.4284, 0.5, 0.369], ["In", "1b", 0, 0.5, 0], ["In", "2n", 0.0479, 0.5, 0.3262], ["In", "2n", 0.3389, 0.5, 0.8542]], "relaxed_in": "r²SCAN", "starting_structure": "a calculated one from the Open Quantum Materials Database"}, "values": {"filled_shells": {"Zr 4d": {"electrons_per_atom": 3.2, "centre_eV": -1.89, "lower_mark_eV": -4.7, "upper_mark_eV": -0.4}, "Mn 3d": {"electrons_per_atom": 5.6, "centre_eV": -2.65, "lower_mark_eV": -3.8, "upper_mark_eV": -0.9}, "In 5s": {"electrons_per_atom": 1.1, "centre_eV": -5.92, "lower_mark_eV": -8.3, "upper_mark_eV": -2.6}, "In 5p": {"electrons_per_atom": 2.2, "centre_eV": -2.8, "lower_mark_eV": -6.6, "upper_mark_eV": -0.7}}, "states_at_the_fermi_level_per_eV_per_atom": 0.5, "mean_states_per_eV_per_atom_in_ranges_from_the_fermi_level": {"−1.5 to 0 eV": 0.71, "−0.3 to 0 eV": 0.47, "0 to 0.3 eV": 0.58, "0 to 1.5 eV": 0.65}, "shares_at_the_fermi_level_percent": {"Zr 4d": 48, "Mn 3d": 24, "In 5p": 19, "In 5s": 3, "the rest": 6}, "states_at_the_fermi_level_per_eV_per_atom_of_its_element": {"Zr 4d": 0.66, "Mn 3d": 0.67, "In 5s": 0.031, "In 5p": 0.21}}, "ground_state": {"method": "r²SCAN", "program": "our DFT code", "energy_above_hull_meV_per_atom": 53, "magnetic_order": "ferromagnetic"}, "notes_on_the_results": {"notes": ["Within 1.5 eV of the Fermi level the density of states, per eV and atom and averaged over about 0.1 eV, is highest (0.90) at −1.20 eV. Within 1.5 eV of the Fermi level it is lowest (0.46) at −0.15 eV."]}, "run_times": {"this_property": ["Our DFT code, r²SCAN single point with density of states (11 atoms, 220 k-points, 1,260-point k-mesh for the density of states, spin-polarised): 87 s on 16 vCPUs (AMD EPYC)."]}}